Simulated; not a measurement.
{"formula": "Cs3BiBr6", "space_group": "P4_2/m", "property": "relaxed structure and formation energy", "method": {"name": "r²SCAN+rVV10", "program": "dft"}, "notes": ["A learned potential took the relaxation's first steps, and DFT finished it. No distortion of lower symmetry was looked for, except any that an order of spins or orbitals brings, so the crystal may be unstable against one.", "The values with spin–orbit coupling rest on a further run, with no atom moved. All the others leave it out. In our tests on four compounds of Pb, formation energies lay 0.12 eV per atom below measured enthalpies on average without the coupling, and 0.03 below with it.", "The hull is built from a list of measured and predicted phases of these elements, in the same method. Most of those were relaxed by a learned potential and then loosely by DFT, which in a few left the potential's cell as it was.", "Without spin–orbit coupling, which lowers free atoms of Tl, Pb, Bi and Po, the cohesive energy is too high.", "A label such as Cs1 counts that element's sites, in the structure's order.", "The formation energy is relative to bcc Cs, rhombohedral Bi and solid Br₂.", "Without spin–orbit coupling, the gap in r²SCAN+rVV10 of a compound of Pb, Bi or Po can be far wider than the real one, as it is in PbTe and Bi₂Te₃.", "With spin–orbit coupling a gap in r²SCAN+rVV10 is usually too narrow, so it needn't be nearer the real one than the gap without."], "structure": {"cell": {"a": 9.798, "c": 8}, "sites": [["Cs", "2a", 0, 0, 0], ["Cs", "4j", 0.4078, 0.2344, 0], ["Bi", "2c", 0, 0.5, 0], ["Br", "4j", 0.2804, 0.5782, 0], ["Br", "8k", 0.068, 0.3024, 0.2514]], "relaxed_in": "r²SCAN+rVV10", "before_relaxation": {"source": "a calculated one from the Open Quantum Materials Database", "space_group": "P4_2/m", "cell": {"a": 9.997, "c": 8.233}, "sites": [["Cs", "2a", 0, 0, 0], ["Cs", "4j", 0.4116, 0.2358, 0], ["Bi", "2c", 0, 0.5, 0], ["Br", "4j", 0.2781, 0.5739, 0], ["Br", "8k", 0.0634, 0.3042, 0.2475]]}}, "values": {"formation_energy_eV_per_atom": -1.633, "energy_above_hull_meV_per_atom": 0, "cohesive_energy_eV_per_atom": 3.01, "band_gap_eV": 3.78, "gap_is_direct": false, "least_direct_gap_eV": 3.88, "density_g_per_cm3": 4.7, "volume_Å3_per_atom": 38.4, "magnetic_order": "none", "formation_energy_with_spin_orbit_eV_per_atom": -1.593, "band_gap_with_spin_orbit_eV": 2.79, "least_direct_gap_with_spin_orbit_eV": 2.86, "dimensions_of_bonding": 3, "is_polar": false, "nearest_neighbours_Å": {"Bi–Br": 2.85, "Cs–Br": 3.56}, "neighbours": {"Cs1": "8 Br (4 at 3.63 and 4 at 3.64 Å) [CsBr₈ cube]", "Cs2": "10 Br at 3.56 to 4.03 Å", "Bi": "6 Br (2 at 2.85 and 4 at 2.87 Å) [BiBr₆ octahedron]", "Br1": "1 Bi at 2.85 Å and 4 Cs (1 at 3.56, 1 at 3.59 and 2 at 4.03 Å)", "Br2": "1 Bi at 2.87 Å and 5 Cs at 3.63 to 3.95 Å"}, "shortest_distances_of_other_pairs_Å": {"Cs–Cs": 4.0}, "lowest_mixture_of_other_formulas": [{"formula": "Cs3Bi2Br9", "space_group": "P6_3/mmc", "share_of_atoms": 0.7, "formation_energy_eV_per_atom": -1.427, "structure_is_by_analogy": true}, {"formula": "CsBr", "space_group": "Pm-3m", "share_of_atoms": 0.3, "formation_energy_eV_per_atom": -2.06, "structure_is_from": "the Materials Project"}], "energy_above_that_mixture_meV_per_atom": -16}, "notes_on_the_results": {"notes": ["The Cs₃Bi₂Br₉ in the mixture lies 4 meV per atom below a measured form, which is in space group P-3m1 (COD 2106376).", "Learned potentials relaxed some other structures of this formula and put them higher, and DFT didn't calculate them. The nearest is in space group Fm-3m, and is estimated to lie about 90 meV per atom higher.", "The relaxed crystal is itself among the listed phases, one from OQMD.", "No moments survive from a start with parallel spins.", "The band gap is indirect, from R to M. The least direct gap lies at M."], "on_the_method": {"known_error": "On compounds with a large volume per atom in our tests, it missed measured formation enthalpies by 0.06 eV per atom and volumes by 1.7% on average. Its competing phases and elements may have used any of our builds. Put on one zero, their energies agreed within 0.13 meV per atom in nine of ten, but about one magnetic run in fifty ended in another state."}}, "run_times": {"relaxation_and_ground_state": ["The learned potential PET-MAD, first guess at the structure, which DFT may not use (20 atoms): 10 s on 4 vCPUs (Intel Xeon).", "r²SCAN+rVV10 single point (20 atoms, 3×3×3 k-mesh, spin-polarised): 20 s on 16 vCPUs (Intel Xeon).", "r²SCAN+rVV10 single point (20 atoms, 8 k-points): 14 s on 4 vCPUs (Intel Xeon).", "r²SCAN+rVV10 relaxation, 2 runs (20 atoms): 15 s (3×3×3 k-mesh, 5 steps) and 18 s (54 k-points, 2 steps) on 16 vCPUs (Intel Xeon).", "r²SCAN+rVV10 single point with band energies, 3 runs (20 atoms, 3×3×3 k-mesh): from 11 s (bands at 10 k-points) to 25 s (bands at 28 k-points) on 16 vCPUs (Intel Xeon), summing to 53 s.", "r²SCAN+rVV10+SOC single point with band energies, 2 runs (20 atoms, 8 k-points): 21 s (bands at 10 k-points) and 22 s (with a search for the band edges over many further k-points) on 16 vCPUs (Intel Xeon).", "Together these used 41 vCPU-minutes."]}}